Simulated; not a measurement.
{"formula": "NdRuGe", "space_group": "P4/nmm", "property": "Bader charges", "method": {"name": "r²SCAN, with Bader's analysis of the density", "program": "our DFT code", "known_error": "In our tests on ten compounds of lanthanides with 4f in the core, our DFT code's charge on the lanthanide was 0.03 to 0.08 e higher than VASP's, and no other element's differed by more."}, "notes": ["A Bader charge is not an oxidation state: in a salt it's usually smaller, and in an alloy it also counts how the atoms share the space.", "Our own script averages the atoms' charges, and gives any maximum of the density on a bond between two like atoms of a non-metal or metalloid to those atoms.", "Electrons between the atoms, as in an electride, count as an atom's unless the density has a maximum there.", "The remaining notes are on the crystal's structure and ground state.", "Nd is calculated as trivalent, with its 4f electrons held in the core, so their moment and levels are left out. Its PAW file is pslibrary's, regenerated with an added f projector that was set by agreement with VASP."], "caution": "The crystal's structure or ground state is in some doubt; see the notes after the results.", "structure": {"origin_choice": 2, "cell": {"a": 4.308, "c": 6.852}, "sites": [["Nd", "2c", 0.25, 0.25, 0.3114], ["Ru", "2a", 0.75, 0.25, 0], ["Ge", "2c", 0.25, 0.25, 0.81]], "relaxed_in": "r²SCAN", "starting_structure": "a calculated one from the Materials Project"}, "values": {"mean_charges_e": {"Nd": 1.36, "Ru": -0.7, "Ge": -0.65}, "mean_basin_volumes_Å3": {"Nd": 22.8, "Ru": 18.4, "Ge": 22.4}}, "ground_state": {"method": "r²SCAN", "program": "our DFT code", "energy_above_hull_meV_per_atom": 0, "magnetic_order_without_4f_moments": "none"}, "notes_on_the_results": {"notes": ["The remaining notes are on the crystal's structure and ground state.", "Learned potentials relaxed some other structures of this formula and put them higher, and DFT didn't calculate them, so one may still be lower."]}, "run_times": {"this_property": ["Our DFT code, r²SCAN single point with Bader charges (6 atoms, 640 k-points): 25 s on 4 vCPUs (AMD EPYC)."]}}